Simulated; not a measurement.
{"formula": "HgF", "space_group": "I4/mmm", "property": "relaxed structure and ground state", "method": {"name": "revPBE+D3", "program": "dft", "in_general": "The crystal is relaxed with density functional theory in a plane-wave PAW code, using revPBE+D3, with spin. That is revPBE, a GGA functional, with the D3(BJ) correction for dispersion forces. DFT starts from a learned potential's guess (PET-MAD or PET-OMat) where that lies near the starting structure, and from the starting structure too where the guess goes far. A few collinear magnetic orders are tried wherever a moment survives, and the relaxation keeps the starting symmetry unless such an order lowers it. All this is at 0 K, for perfectly ordered crystals, without zero-point energy, spin–orbit coupling or a Hubbard U."}, "structure": {"cell": {"a": 3.792, "c": 10.942}, "sites": [["Hg", "4e", 0, 0, 0.1166], ["F", "4e", 0, 0, 0.314]], "relaxed_in": "revPBE+D3", "starting_structure": "a measured one from the Crystallography Open Database", "before_relaxation": {"space_group": "I4/mmm", "cell": {"a": 3.66, "c": 10.9}, "sites": [["Hg", "4e", 0, 0, 0.111], ["F", "4e", 0, 0, 0.323]]}}, "values": {"volume_Å3_per_atom": 19.67, "density_g_per_cm3": 9.27, "formation_energy_eV_per_atom": -1.138, "band_gap_eV": 1.86, "least_direct_gap_eV": 2.57, "magnetic_order": "none"}, "measured": ["Measured at an unlisted temperature: a = 3.660 Å and c = 10.900 Å (Wyckoff, Crystal Structures, volume 1, 1963; COD 9008977). The relaxed volume is 7.8% larger. In the measured cell, the relaxed fractional coordinates put every atom within 0.10 Å of its measured place."], "notes_on_the_results": {"notes": ["Relaxed HgF: space group I4/mmm, 4 atoms in the primitive cell, 19.67 Å³ per atom, 9.27 g/cm³", "Neighbours: Hg has 5 F (1 at 2.16 and 4 at 2.79 Å) and 1 Hg at 2.55 Å. F has 5 Hg (1 at 2.16 and 4 at 2.79 Å).", "The strongest bonds, judged by their lengths, form separate Hg₂F₂ groups, and the shortest contact between those is Hg–F at 2.79 Å.", "Formation energy: −1.138 eV per atom, from bcc Hg (space group Im-3m; revPBE+D3 puts this form 12 meV per atom lower than α-Hg) and F₂ molecules.", "Magnetism: no moments survive from a start with parallel spins.", "Band gap (revPBE+D3): 1.86 eV, indirect, from a point near k = (0.4, 0.37, 1) to the zone-boundary point k = (0, 0, 1). The least direct gap is 2.57 eV, at the zone-boundary point k = (0, 0, 1). Here k is in the reciprocal axes of the conventional cell."]}, "run_times": {"this_calculation": ["revPBE+D3 single point (4 atoms, 147 k-points, spin-polarised): 2 s on 4 vCPUs (AMD EPYC).", "revPBE+D3 relaxation, 2 runs (4 atoms): 3 s (512 k-points, 2 steps) and 4 s (147 k-points, 8 steps) on 4 vCPUs (AMD EPYC).", "revPBE+D3 single point with band energies, 2 runs (4 atoms, 147 k-points): 4 s (bands at 88 k-points) and 4 s (bands at 12 k-points) on 4 vCPUs.", "s-dftd3, D3 dispersion energies at several volumes (4 atoms): 1 s on 4 vCPUs (Intel Xeon).", "Together these used 72 vCPU-seconds."]}}